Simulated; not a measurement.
{"formula": "CuNb3O8", "space_group": "P2_1/c", "property": "electronic permittivity and Born charges", "method": {"name": "HSE06 perturbation theory, with the ions held, on the structure from r²SCAN", "program": "dft", "known_error": "In our tests of HSE06 on 19 crystals without moments, the electronic permittivity was typically 2% from the measured one, and at worst 35% too low."}, "notes": ["The indices and the reflectance, at normal incidence, hold well below the gap and above the vibrations, and the polarisability is by Clausius and Mossotti's relation. A single permittivity is a mean over directions, and the single index and the reflectance follow from the mean electronic permittivity. The principal indices are listed lowest first, and the birefringence is their spread.", "Tensors have x along a and y in the plane of a and b, and a Born tensor is that of the atom at its site's listed position, with a row for each direction of the field. An element's sites are numbered in the structure's order.", "The structure's stability wasn't tested in HSE06.", "The remaining notes are on the crystal's structure and ground state.", "r²SCAN binds monovalent Cu in oxides too weakly against divalent Cu and the metal, by about 0.1 eV for each Cu atom in our test against measurement. So it makes Cu₂O unstable against CuO and Cu, though the real one is stable.", "r²SCAN puts Cu's and Ag's filled d levels too high, so such a compound's gap is typically 0.8 to 1.5 eV too narrow, and can close."], "caution": "Some of these results are doubtful; see the notes after them.", "values": {"electronic_permittivity": 6.33, "refractive_index": 2.52, "principal_refractive_indices": [2.407, 2.547, 2.593], "birefringence": 0.186, "reflectance_below_the_gap": 0.186, "electronic_polarisability_Å3_per_formula_unit": 21.2, "electronic_permittivity_tensor": [[6.04, 0, -0.41], [0, 6.49, 0], [-0.41, 0, 6.47]], "born_charges_e": [{"site": "Cu", "mean": 1.12, "tensor": [[1.2, -0.01, 0.04], [-0.06, 1.03, 0.02], [0.04, 0.03, 1.13]]}, {"site": "Nb1", "mean": 6.58, "tensor": [[5.81, -0.99, 0.48], [0.56, 7.26, 0.67], [-0.25, -0.12, 6.65]]}, {"site": "Nb2", "mean": 6.74, "tensor": [[6.69, -0.27, -0.41], [1.4, 7.53, 0.34], [0.07, -1.24, 6.0]]}, {"site": "Nb3", "mean": 7.65, "tensor": [[7.62, 0.22, -1.12], [0.25, 7.4, -0.12], [-1.05, -0.45, 7.95]]}, {"site": "O1", "mean": -2.47, "tensor": [[-2.03, 1.0, -0.52], [1.13, -3.67, 1.43], [-0.42, 1.09, -1.71]]}, {"site": "O2", "mean": -3.0, "tensor": [[-1.4, -0.82, 0.23], [-0.78, -3.07, 1.36], [0.29, 1.47, -4.53]]}, {"site": "O3", "mean": -2.39, "tensor": [[-1.9, 1.29, -0.46], [1.4, -3.38, 0.65], [-0.47, 0.7, -1.88]]}, {"site": "O4", "mean": -2.62, "tensor": [[-5.14, 0.48, -0.02], [0.77, -1.58, -0.22], [0.12, -0.14, -1.14]]}, {"site": "O5", "mean": -2.98, "tensor": [[-4.16, -1.37, 0.67], [-1.41, -3.24, 0.84], [0.9, 0.86, -1.55]]}, {"site": "O6", "mean": -2.68, "tensor": [[-1.33, -0.04, -0.59], [-0.14, -1.69, 0.45], [-0.89, 0.49, -5.02]]}, {"site": "O7", "mean": -2.87, "tensor": [[-1.64, 0.76, 0.57], [0.62, -3.15, -1.75], [0.54, -2.04, -3.82]]}, {"site": "O8", "mean": -3.08, "tensor": [[-3.73, 2.08, 1.12], [1.82, -3.42, -1.28], [1.13, -1.64, -2.09]]}]}, "structure": {"cell": {"a": 7.523, "b": 5.047, "c": 15.314, "beta": 107.35}, "sites": [["Cu", "4e", 0.2409, 0.244, 0.0801], ["Nb", "4e", 0.0164, 0.7448, 0.1645], ["Nb", "4e", 0.2478, 0.7494, 0.4242], ["Nb", "4e", 0.4911, 0.2378, 0.3324], ["O", "4e", 0.0032, 0.0692, 0.0987], ["O", "4e", 0.0849, 0.581, 0.7844], ["O", "4e", 0.1475, 0.0734, 0.4527], ["O", "4e", 0.2349, 0.6025, 0.1549], ["O", "4e", 0.2782, 0.0781, 0.8452], ["O", "4e", 0.3507, 0.6028, 0.5387], ["O", "4e", 0.416, 0.0724, 0.2182], ["O", "4e", 0.4585, 0.5737, 0.8995]], "relaxed_in": "r²SCAN", "starting_structure": "a calculated one from the Materials Project"}, "ground_state": {"method": "r²SCAN", "program": "dft", "energy_above_hull_meV_per_atom": 18, "magnetic_order": "none"}, "notes_on_the_results": {"notes": ["Where the gap without exact exchange is narrow or closed, as it is here, HSE06's electronic permittivity can be far off."]}, "run_times": {"this_property": ["HSE06 single point (48 atoms, 18 k-points): 79 s on 16 vCPUs (AMD EPYC).", "HSE06 DFPT permittivity and Born charges with their ground state (48 atoms, 18 k-points): 63 min on 32 vCPUs (AMD EPYC).", "Together these used 34 vCPU-hours."]}}